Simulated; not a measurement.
{"material": "Y(0001) on TaN-ended TaN(11−21) (ε-TaN structure)", "family": "metal films on ceramics with which they would react", "design": {"metal": "Y(0001)", "substrate": "epsilon-TaN(11-21):TaN"}, "interface": "Y(0001) on TaN-ended TaN(11−21) (ε-TaN structure)", "metal_structure": "hcp", "model": "A clean film on a clean face, at 0 K. It is strained to a common cell with at least six of its atoms to a layer, and never to a smaller one or a multiple of that, even where the two lattices match, so it usually meets the face at many different sites. The work of adhesion is the work to part them, or twice the metal's surface energy if that is less. The contact angle follows from it by the Young–Dupré equation.", "method": "r²SCAN+rVV10 with PAW at 450 eV, in the DFT code. The learned potential PET-MAD searched for the face's reconstruction and the film's placing, and DFT relaxed the lowest that it found, with the ceramic's lower half held and the film's outer layers rigid. There is no dipole correction. Each material's crystal and surface energy, and an insulator's band edges, were calculated once beforehand, and aren't among this design's timed runs.", "check_against_measurements": {"summary": "This method failed its check. On 45 pairs that would react, changes in the work of adhesion were 1.3 J/m² from those of liquid drops, mostly read at second hand, where 0.45 was allowed and predicting none gives 0.94. Under half of the large changes had the right sign. The drops' works were divided by 0.78, for temperature. A real drop lies on the products of its reaction, while this film lies on the unreacted crystal. The angle was not scored, and the height and any barrier are unchecked.", "properties": {}}, "warnings": ["This face's ending names its highest atoms, or an ionic crystal's highest cation, which needn't make up its whole outer plane."], "caution": "Some of these results are doubtful; see the notes after them.", "work_of_adhesion_J_per_m2": 2.42, "work_to_part_J_per_m2": 3.33, "work_to_part_before_sides_relax_J_per_m2": 4.37, "work_to_part_by_PET_MAD_J_per_m2": 2.82, "given_back_as_sides_relax_J_per_m2": {"film": 0.89, "ceramic": 0.15}, "contact_angle_degrees": 0, "metal_surface_energy_J_per_m2": 1.21, "ceramic_surface_energy_mean_of_both_faces_J_per_m2": 3.29, "first_layer_above_highest_ceramic_atom_angstrom": 1.99, "first_layer_to_nearest_ceramic_atom": {"Y–Ta": {"least_angstrom": 3.1, "mean_angstrom": 3.16, "film_atoms": 12, "film_atoms_near_the_least": 12, "near_means_within_angstrom": 0.35}, "Y–N": {"least_angstrom": 2.23, "mean_angstrom": 2.33, "film_atoms": 12, "film_atoms_near_the_least": 12, "near_means_within_angstrom": 0.35}}, "in_the_top_angstrom_of_a_cell_of_the_bare_face": "3 N and 3 Ta", "area_angstrom2": 140.0, "film_principal_strains": [0.0621, -0.0565], "angle_as_laid_between_film_shortest_in_plane_bond_and_face_shortest_repeat_degrees": 7.9, "k_mesh": [3, 2, 1], "crystals": ["TaN is indexed in P-62m, with a = 5.189 Å, c = 2.904 Å, as DFT relaxed it. It started from the Crystallography Open Database's entry 2106407, which PET-MAD relaxed first."], "structure_relaxed_by_PET_MAD": {"cell_angstrom": [[5.101, 5.886, 0.0], [-13.584, 11.772, 0.0], [0.0, 0.0, 30.893]], "elements": ["Ta", "Ta", "Ta", "Ta", "N", "N", "N", "N", "N", "N", "N", "N", "N", "N", "N", "N", "Ta", "Ta", "Ta", "Ta", "Ta", "Ta", "Ta", "Ta", "Ta", "Ta", "Ta", "Ta", "N", "N", "N", "N", "N", "N", "N", "N", "N", "N", "N", "N", "Ta", "Ta", "Ta", "Ta", "Ta", "Ta", "Ta", "Ta", "Ta", "Ta", "Ta", "Ta", "N", "N", "N", "N", "N", "N", "N", "N", "N", "N", "N", "N", "Ta", "Ta", "Ta", "Ta", "Ta", "Ta", "Ta", "Ta", "Ta", "Ta", "Ta", "Ta", "N", "N", "N", "N", "N", "N", "N", "N", "N", "N", "N", "N", "Ta", "Ta", "Ta", "Ta", "Ta", "Ta", "Ta", "Ta", "Ta", "Ta", "Ta", "Ta", "N", "N", "N", "N", "N", "N", "N", "N", "N", "N", "N", "N", "Ta", "Ta", "Ta", "Ta", "Ta", "Ta", "Ta", "Ta", "Y", "Y", "Y", "Y", "Y", "Y", "Y", "Y", "Y", "Y", "Y", "Y", "Y", "Y", "Y", "Y", "Y", "Y", "Y", "Y", "Y", "Y", "Y", "Y", "Y", "Y", "Y", "Y", "Y", "Y", "Y", "Y", "Y", "Y", "Y", "Y", "Y", "Y", "Y", "Y", "Y", "Y", "Y", "Y", "Y", "Y", "Y", "Y"], "positions_angstrom": [[-2.614, 10.348, 6.257], [-8.56, 10.348, 6.257], [-9.406, 16.235, 6.257], [-1.768, 4.462, 6.257], [-5.531, 7.566, 6.33], [-6.376, 13.452, 6.33], [1.261, 1.68, 6.33], [0.416, 7.566, 6.33], [-8.521, 8.621, 5.5], [-9.366, 14.507, 5.5], [-1.729, 2.735, 5.5], [-2.574, 8.621, 5.5], [-3.124, 5.948, 6.574], [-3.969, 11.834, 6.574], [-9.916, 11.834, 6.574], [2.823, 5.948, 6.574], [-1.584, 7.543, 6.729], [-7.53, 7.543, 6.729], [-8.376, 13.429, 6.729], [-0.738, 1.657, 6.729], [-6.0, 11.588, 6.825], [-11.946, 11.588, 6.825], [0.792, 5.702, 6.825], [-5.154, 5.702, 6.825], [-4.552, 8.538, 7.735], [-5.398, 14.424, 7.735], [2.24, 2.652, 7.735], [1.394, 8.538, 7.735], [-1.734, 11.696, 8.11], [-7.68, 11.696, 8.11], [-8.526, 17.582, 8.11], [-0.888, 5.81, 8.11], [-2.775, 7.854, 8.535], [-8.721, 7.854, 8.535], [-9.567, 13.741, 8.535], [-1.929, 1.968, 8.535], [-5.408, 10.207, 8.486], [-11.354, 10.207, 8.486], [1.384, 4.321, 8.486], [-4.562, 4.321, 8.486], [-1.524, 9.669, 8.735], [-7.47, 9.669, 8.735], [-8.316, 15.555, 8.735], [-0.678, 3.783, 8.735], [-3.788, 11.632, 8.731], [-9.735, 11.632, 8.731], [3.004, 5.746, 8.731], [-2.943, 5.746, 8.731], [-5.946, 6.862, 9.685], [-6.792, 12.748, 9.685], [0.846, 0.976, 9.685], [0.0, 6.862, 9.685], [-3.131, 10.117, 10.147], [-9.082, 10.112, 10.148], [3.657, 4.227, 10.148], [-2.284, 4.231, 10.147], [-4.18, 6.248, 10.445], [-5.031, 12.127, 10.446], [-10.98, 12.124, 10.448], [1.761, 6.242, 10.445], [-6.804, 8.502, 10.453], [-7.652, 14.387, 10.457], [-0.011, 2.618, 10.455], [-0.851, 8.509, 10.454], [-5.211, 9.967, 10.662], [-11.16, 9.963, 10.666], [1.579, 4.081, 10.665], [-4.359, 4.086, 10.661], [-2.97, 8.032, 10.667], [-8.923, 8.023, 10.67], [-9.771, 13.909, 10.671], [-2.128, 2.141, 10.667], [-2.262, 11.108, 11.688], [-8.222, 11.106, 11.689], [-9.061, 16.988, 11.69], [-1.423, 5.229, 11.687], [-4.522, 8.508, 12.142], [-5.378, 14.378, 12.144], [-11.324, 14.381, 12.145], [1.428, 8.506, 12.142], [-6.411, 10.45, 12.336], [-7.255, 16.33, 12.348], [0.38, 4.568, 12.347], [-0.446, 10.466, 12.341], [-2.314, 6.93, 12.35], [-3.173, 12.793, 12.353], [-9.126, 12.797, 12.352], [3.62, 6.911, 12.344], [-6.647, 8.313, 12.605], [-7.497, 14.192, 12.616], [0.145, 2.43, 12.61], [-0.683, 8.329, 12.607], [-4.394, 6.391, 12.605], [-5.252, 12.256, 12.609], [-11.206, 12.253, 12.614], [1.542, 6.375, 12.606], [-3.622, 9.519, 13.734], [-9.603, 9.513, 13.733], [-10.436, 15.393, 13.734], [-2.799, 3.656, 13.733], [-6.052, 6.745, 13.922], [-6.908, 12.61, 13.927], [0.728, 0.842, 13.928], [-0.097, 6.744, 13.926], [-1.758, 8.766, 14.461], [-7.777, 8.748, 14.412], [-8.6, 14.612, 14.461], [-0.966, 2.873, 14.427], [-4.664, 11.222, 14.431], [-10.638, 11.224, 14.458], [2.132, 5.325, 14.415], [-3.814, 5.397, 14.458], [-6.718, 10.549, 14.425], [-7.576, 16.417, 14.443], [0.076, 4.68, 14.445], [-0.726, 10.573, 14.434], [-2.17, 6.67, 14.44], [-3.02, 12.5, 14.448], [-8.995, 12.489, 14.441], [3.763, 6.626, 14.433], [2.257, 5.091, 16.775], [3.77, 8.727, 16.776], [1.539, 10.976, 16.803], [-2.083, 9.024, 16.81], [5.762, 13.652, 15.775], [-0.048, 13.534, 15.765], [-2.925, 14.712, 16.767], [-6.143, 13.561, 15.816], [0.416, 16.718, 16.79], [-5.498, 16.658, 16.804], [-6.932, 19.406, 15.814], [-3.962, 20.455, 16.813], [4.717, 6.446, 19.362], [7.212, 9.446, 19.711], [3.686, 10.04, 19.867], [0.083, 10.444, 19.786], [1.185, 7.208, 19.508], [2.667, 13.33, 19.755], [-0.678, 14.011, 19.504], [-4.441, 14.41, 19.724], [-3.349, 11.024, 19.854], [-1.946, 17.389, 19.419], [-5.305, 17.986, 19.844], [-7.781, 15.006, 19.842], [2.801, 5.657, 22.551], [5.352, 8.6, 22.551], [1.812, 9.091, 22.551], [-1.727, 9.581, 22.551], [4.363, 12.034, 22.551], [0.824, 12.524, 22.551], [-2.716, 13.015, 22.551], [-6.255, 13.505, 22.551], [-0.165, 15.958, 22.551], [-3.704, 16.448, 22.551], [-7.244, 16.939, 22.551], [-4.693, 19.882, 22.551], [4.831, 6.475, 25.393], [7.382, 9.418, 25.393], [3.842, 9.908, 25.393], [0.303, 10.399, 25.393], [1.292, 6.965, 25.393], [2.854, 13.342, 25.393], [-0.686, 13.832, 25.393], [-4.225, 14.323, 25.393], [-3.236, 10.889, 25.393], [-1.674, 17.266, 25.393], [-5.214, 17.756, 25.393], [-7.764, 14.813, 25.393]]}, "structure_relaxed_by_DFT": {"cell_angstrom": [[5.101, 5.886, 0.0], [-13.584, 11.772, 0.0], [0.0, 0.0, 30.893]], "elements": ["Ta", "Ta", "Ta", "Ta", "N", "N", "N", "N", "N", "N", "N", "N", "N", "N", "N", "N", "Ta", "Ta", "Ta", "Ta", "Ta", "Ta", "Ta", "Ta", "Ta", "Ta", "Ta", "Ta", "N", "N", "N", "N", "N", "N", "N", "N", "N", "N", "N", "N", "Ta", "Ta", "Ta", "Ta", "Ta", "Ta", "Ta", "Ta", "Ta", "Ta", "Ta", "Ta", "N", "N", "N", "N", "N", "N", "N", "N", "N", "N", "N", "N", "Ta", "Ta", "Ta", "Ta", "Ta", "Ta", "Ta", "Ta", "Ta", "Ta", "Ta", "Ta", "N", "N", "N", "N", "N", "N", "N", "N", "N", "N", "N", "N", "Ta", "Ta", "Ta", "Ta", "Ta", "Ta", "Ta", "Ta", "Ta", "Ta", "Ta", "Ta", "N", "N", "N", "N", "N", "N", "N", "N", "N", "N", "N", "N", "Ta", "Ta", "Ta", "Ta", "Ta", "Ta", "Ta", "Ta", "Y", "Y", "Y", "Y", "Y", "Y", "Y", "Y", "Y", "Y", "Y", "Y", "Y", "Y", "Y", "Y", "Y", "Y", "Y", "Y", "Y", "Y", "Y", "Y", "Y", "Y", "Y", "Y", "Y", "Y", "Y", "Y", "Y", "Y", "Y", "Y", "Y", "Y", "Y", "Y", "Y", "Y", "Y", "Y", "Y", "Y", "Y", "Y"], "positions_angstrom": [[-2.614, 10.348, 6.257], [-8.56, 10.348, 6.257], [-9.406, 16.235, 6.257], [-1.768, 4.462, 6.257], [-5.531, 7.566, 6.33], [-6.376, 13.452, 6.33], [1.261, 1.68, 6.33], [0.416, 7.566, 6.33], [-8.521, 8.621, 5.5], [-9.366, 14.507, 5.5], [-1.729, 2.735, 5.5], [-2.574, 8.621, 5.5], [-3.124, 5.948, 6.574], [-3.969, 11.834, 6.574], [-9.916, 11.834, 6.574], [2.823, 5.948, 6.574], [-1.584, 7.543, 6.729], [-7.53, 7.543, 6.729], [-8.376, 13.429, 6.729], [-0.738, 1.657, 6.729], [-6.0, 11.588, 6.825], [-11.946, 11.588, 6.825], [0.792, 5.702, 6.825], [-5.154, 5.702, 6.825], [-4.552, 8.538, 7.735], [-5.398, 14.424, 7.735], [2.24, 2.652, 7.735], [1.394, 8.538, 7.735], [-1.734, 11.696, 8.11], [-7.68, 11.696, 8.11], [-8.526, 17.582, 8.11], [-0.888, 5.81, 8.11], [-2.775, 7.854, 8.535], [-8.721, 7.854, 8.535], [-9.567, 13.741, 8.535], [-1.929, 1.968, 8.535], [-5.408, 10.207, 8.486], [-11.354, 10.207, 8.486], [1.384, 4.321, 8.486], [-4.562, 4.321, 8.486], [-1.524, 9.669, 8.735], [-7.47, 9.669, 8.735], [-8.316, 15.555, 8.735], [-0.678, 3.783, 8.735], [-3.788, 11.632, 8.731], [-9.735, 11.632, 8.731], [3.004, 5.746, 8.731], [-2.943, 5.746, 8.731], [-5.946, 6.862, 9.685], [-6.792, 12.748, 9.685], [0.846, 0.976, 9.685], [0.0, 6.862, 9.685], [-3.143, 10.103, 10.118], [-9.092, 10.1, 10.118], [3.647, 4.214, 10.118], [-2.296, 4.217, 10.117], [-4.175, 6.239, 10.447], [-5.026, 12.119, 10.448], [-10.973, 12.117, 10.449], [1.767, 6.234, 10.448], [-6.81, 8.507, 10.461], [-7.658, 14.392, 10.463], [-0.017, 2.622, 10.46], [-0.859, 8.513, 10.46], [-5.215, 9.968, 10.662], [-11.164, 9.964, 10.665], [1.577, 4.08, 10.662], [-4.364, 4.086, 10.66], [-2.972, 8.025, 10.666], [-8.925, 8.018, 10.668], [-9.771, 13.902, 10.669], [-2.129, 2.134, 10.667], [-2.258, 11.109, 11.648], [-8.214, 11.105, 11.65], [-9.056, 16.99, 11.651], [-1.415, 5.228, 11.648], [-4.529, 8.494, 12.116], [-5.383, 14.368, 12.12], [-11.326, 14.369, 12.119], [1.422, 8.493, 12.116], [-6.416, 10.456, 12.343], [-7.26, 16.338, 12.349], [0.381, 4.574, 12.344], [-0.451, 10.472, 12.34], [-2.304, 6.924, 12.345], [-3.162, 12.793, 12.345], [-9.114, 12.791, 12.349], [3.632, 6.907, 12.343], [-6.645, 8.318, 12.603], [-7.494, 14.194, 12.608], [0.149, 2.43, 12.602], [-0.683, 8.332, 12.603], [-4.39, 6.391, 12.6], [-5.253, 12.257, 12.6], [-11.202, 12.255, 12.606], [1.548, 6.378, 12.602], [-3.623, 9.52, 13.701], [-9.6, 9.515, 13.709], [-10.434, 15.396, 13.708], [-2.795, 3.654, 13.699], [-6.034, 6.762, 13.928], [-6.888, 12.631, 13.929], [0.748, 0.864, 13.929], [-0.081, 6.762, 13.932], [-1.752, 8.791, 14.415], [-7.753, 8.772, 14.387], [-8.587, 14.638, 14.419], [-0.954, 2.893, 14.379], [-4.643, 11.232, 14.381], [-10.613, 11.238, 14.42], [2.155, 5.352, 14.388], [-3.786, 5.403, 14.411], [-6.707, 10.57, 14.43], [-7.559, 16.443, 14.432], [0.092, 4.693, 14.422], [-0.713, 10.593, 14.419], [-2.149, 6.685, 14.424], [-3.008, 12.518, 14.423], [-8.973, 12.511, 14.43], [3.786, 6.644, 14.429], [2.257, 5.056, 16.725], [3.843, 8.844, 16.717], [1.584, 11.01, 16.75], [-2.055, 9.057, 16.756], [5.802, 13.658, 15.765], [-0.043, 13.56, 15.764], [-2.964, 14.675, 16.731], [-6.094, 13.584, 15.792], [0.524, 16.803, 16.722], [-5.456, 16.744, 16.776], [-6.904, 19.451, 15.788], [-3.874, 20.513, 16.779], [4.744, 6.404, 19.104], [7.203, 9.426, 19.611], [3.65, 10.019, 19.815], [0.062, 10.465, 19.66], [1.226, 7.241, 19.475], [2.65, 13.343, 19.643], [-0.712, 14.054, 19.495], [-4.527, 14.43, 19.626], [-3.4, 11.044, 19.798], [-2.021, 17.422, 19.144], [-5.343, 18.008, 19.813], [-7.861, 14.996, 19.844], [2.821, 5.632, 22.461], [5.372, 8.574, 22.461], [1.832, 9.065, 22.461], [-1.707, 9.556, 22.461], [4.383, 12.008, 22.461], [0.844, 12.498, 22.461], [-2.696, 12.989, 22.461], [-6.235, 13.48, 22.461], [-0.145, 15.932, 22.461], [-3.684, 16.422, 22.461], [-7.224, 16.913, 22.461], [-4.673, 19.856, 22.461], [4.851, 6.449, 25.303], [7.402, 9.392, 25.303], [3.862, 9.883, 25.303], [0.323, 10.373, 25.303], [1.312, 6.94, 25.303], [2.874, 13.316, 25.303], [-0.666, 13.807, 25.303], [-4.205, 14.297, 25.303], [-3.216, 10.864, 25.303], [-1.654, 17.24, 25.303], [-5.194, 17.731, 25.303], [-7.744, 14.788, 25.303]]}, "work_of_adhesion_is_capped": "The calculated work to part is larger than the metal's own work of cohesion, so the work of adhesion is the latter. The work to part is the interface's, and a margin of under about 0.1 J/m² doesn't settle which would break first.", "notes_on_the_results": {"warnings": ["The first layer's atoms have moved sideways against one another by 1.3 Å in rms, so that layer has turned or rearranged under the rest of the film, and the results are for that structure. In PET-MAD this placing takes 2.82 J/m² to part, against a median of 2.74 for all 16.", "Relaxed from where they part, the two sides would give 3.50 J/m². The work to part is less, since a side lies lower when it's relaxed as it was first made.", "By PET-MAD's energies of known phases, these two would react, by 0.45 eV an atom. This is their contact before any new phase has grown."]}, "run_times": ["search of a film's placings with PET-MAD (168 atoms): 260 s on 16 vCPUs (AMD EPYC).", "r²SCAN+rVV10 relaxation of a slab, 6 runs (48 to 168 atoms): 35 to 2,973 s each on 16 vCPUs (AMD EPYC, Intel Xeon)."]}